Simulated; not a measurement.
{"material": "amorphous SiO₂/largely crystalline HfO₂ with an oxide layer of 50% Mg and 50% Po, at 10.9×10¹⁴ cations/cm²", "family": "thinner and thicker dipole layers between amorphous silica and largely crystalline hafnia", "design": {"dopant": "Mg", "codopant": "Po", "share": 50, "cations": 12}, "added_cations_1e14_per_cm2": {"Mg": 5.44, "Po": 5.44}, "method": "Learned potentials made this structure. NEP89 quenched the two films, and PET-MAD relaxed them, and then, with every mass set to 25 u, melted the middle of the stack at 5000 K, held it at 3200 K for 4.5 ps, cooled it to 1400 K in 9 ps and then to 100 K, and relaxed it. r²SCAN at 500 eV (PAW, Γ point, dipole correction) then relaxed it for up to 12 steps, towards 0.12 eV/Å. Atoms tagged 0 stayed where the potentials put them, and those tagged 2 moved as one body. The undoped stacks' and crystalline oxides' values were calculated beforehand in the DFT code, with the same PAW files. A threshold shift is the vacuum step of a blank, which is the same stack with a layer of HfO₂, less this stack's. The blank's layer has as many cations as this one. What HSE06 adds to the blank is taken from a blank with eight. No cell was tested for whether bonds still join the silica to the hafnia.", "check_against_measurements": "At this dose the method failed its check. With La, Al and Y, mean shifts from the blank were 0.37 V off, where predicting no shift gives 0.29, though the three came out in the measured order. From the stack with no layer, which wasn't the check's zero, they were 0.20 V off. The measured values were interpolated or scaled from other doses, and the other elements and quantities are unchecked at this one. Measured with Mg alone, in other stacks: −0.2 V (Ritzenthaler et al., ICICDT 2015) and −0.5 V (Sato et al., VLSI Symposium 2008), both at unknown doses. No measured shift was compared for Po.", "limits": "There is no silicon channel, gate metal or fixed charge, and the layer was put at the interface by hand. The potentials have no explicit long-range electrostatics. PET-MAD's energies favour large dipoles more than r²SCAN's do, so it probably exaggerates differences between layers. The slab's free faces can set its gap. The melt's height is fixed by an assumed volume for each oxide, which the added thickness mostly repeats.", "note": "This is one small glass. Its step scatters from glass to glass by 0.6 to 1.2 V, depending on the layer, so only the mean of many is a prediction. A state's shares are as the DFT code divides it among the atoms, and another division would give other shares.", "zero_of_the_shifts": "The blank only adds HfO₂ to HfO₂, which should shift nothing, yet its vacuum step lies 0.41 ± 0.05 V from that of the stack with no layer, for an unknown cause. So the zero of these shifts is unsure by about that much, and those from the blank were mostly more negative than the measured ones.", "threshold_shift_of_all_cells_V": {"mean": -0.661, "standard_error": 0.072, "cells": 127, "mean_from_the_stack_with_no_layer": -0.252}, "r2SCAN": {"vacuum_step_hafnia_less_silica_eV": -2.362, "slab_gap_eV": 2.676, "highest_filled_state_shares": {"O": 0.94, "Si": 0.03, "Hf": 0.0, "Po": 0.0, "Mg": 0.02}, "lowest_empty_state_shares": {"O": 0.5, "Si": 0.0, "Hf": 0.06, "Po": 0.41, "Mg": 0.03}, "threshold_shift_V": 1.293, "largest_force_left_eV_per_angstrom": 0.047, "dopants": {"Mg": {"effective_coordination_number": 4.45, "oxygen_bond_angstrom": 2.034, "share_of_its_oxygens_on_Si": 0.08, "share_of_its_oxygens_on_Hf": 0.71}, "Po": {"effective_coordination_number": 3.73, "oxygen_bond_angstrom": 2.09, "share_of_its_oxygens_on_Si": 0.18, "share_of_its_oxygens_on_Hf": 0.64}}, "Si_O_Si_bridges": 44, "oxygens_on_one_Si": 8, "O_O_bonds": 0}, "HSE06_on_that_structure": {"vacuum_step_hafnia_less_silica_eV": -2.481, "slab_gap_eV": 3.736}, "structure_from_the_learned_potentials": {"cell_angstrom": [10.5, 10.5, 30.0], "elements": "O O Si O Si O Si O O O O Si O Si O O Si O O O O O O Si O O O O Si O O O Si Si Si O O Si O O Si O Si O O Si Si O O Si O Si Si O Si Si O O O O O O O O O O O Si O O Si Si O O Hf Hf O O O Hf Hf O O O O Hf Hf O Hf O Hf Hf O O O O O O O Hf Hf O O O O O O O O O Hf Hf O O O Hf Hf O O Hf O Hf O O O O Hf O Hf Hf O Hf Hf O O O O O Hf O Hf O O O O Po O O O Mg O Po Po Mg Mg O Mg O Mg O Po O O O O O O Po O O O Po Mg O", "tags": "000011001110110101010000001100001000010110110011101011110100011001001010111221221112122122212111212211112111122112121222212221112221122212121221111111111111111111111111111111", "positions_angstrom": [[2.664, 7.051, 7.439], [5.564, 3.476, 7.911], [6.219, 0.589, 6.941], [2.446, 10.055, 8.851], [5.876, 5.128, 13.118], [5.497, 8.704, 10.773], [6.163, 3.412, 6.41], [1.375, 8.033, 5.407], [4.486, 10.058, 12.748], [6.73, 6.528, 9.943], [0.2, 7.903, 11.954], [8.824, 4.387, 7.228], [8.432, 6.444, 15.872], [3.879, 3.264, 11.816], [7.292, 1.156, 8.053], [0.582, 5.502, 10.752], [5.41, 6.345, 5.917], [4.069, 6.897, 9.861], [6.736, 7.254, 5.608], [0.181, 9.933, 10.259], [0.376, 8.959, 7.658], [8.032, 5.595, 7.908], [9.531, 3.603, 8.469], [0.558, 3.048, 8.491], [3.46, 4.846, 8.489], [6.916, 9.828, 6.206], [8.083, 5.97, 18.74], [6.052, 0.816, 11.028], [0.179, 8.973, 6.06], [4.008, 6.889, 5.223], [3.392, 2.081, 8.511], [5.607, 4.732, 5.593], [1.052, 4.069, 11.254], [7.649, 8.38, 6.398], [3.836, 6.4, 8.366], [9.908, 4.815, 6.088], [5.872, 1.86, 5.944], [0.334, 9.543, 11.853], [5.21, 6.528, 7.515], [1.347, 7.741, 9.672], [8.236, 9.882, 13.597], [7.77, 8.082, 8.009], [5.438, 7.116, 10.702], [9.268, 7.054, 9.855], [9.162, 8.438, 5.761], [3.307, 0.58, 7.888], [7.956, 6.813, 8.957], [4.949, 1.736, 19.14], [8.554, 2.302, 11.204], [0.934, 4.253, 5.982], [1.792, 10.076, 12.319], [4.21, 3.451, 8.775], [5.797, 9.953, 11.746], [3.296, 1.809, 12.214], [1.088, 9.226, 9.072], [3.091, 0.355, 12.928], [0.987, 2.714, 5.361], [4.596, 3.392, 10.369], [1.383, 4.032, 7.512], [1.86, 5.415, 5.349], [4.829, 0.07, 7.637], [1.061, 3.021, 10.016], [9.667, 10.119, 12.82], [2.594, 0.757, 6.434], [7.766, 3.491, 6.429], [7.095, 9.372, 12.576], [0.278, 0.039, 5.553], [2.464, 6.873, 5.819], [0.165, 6.737, 17.312], [0.528, 1.597, 7.742], [0.207, 7.03, 10.57], [1.073, 1.298, 6.212], [5.744, 5.83, 14.593], [7.707, 7.01, 20.912], [8.913, 5.365, 20.621], [2.538, 8.762, 24.357], [1.068, 8.765, 22.963], [2.556, 5.369, 15.678], [9.039, 8.773, 22.756], [2.54, 1.76, 24.356], [9.04, 8.673, 20.595], [9.814, 0.048, 21.063], [4.954, 3.459, 21.065], [1.393, 0.014, 24.777], [1.815, 2.459, 16.407], [2.54, 5.258, 24.354], [10.456, 3.512, 23.241], [2.426, 3.663, 21.054], [7.793, 5.264, 24.341], [3.838, 7.011, 24.726], [5.202, 7.013, 23.251], [3.633, 1.684, 20.702], [3.836, 0.012, 24.732], [4.628, 0.251, 17.178], [1.987, 0.05, 17.426], [2.315, 1.938, 19.177], [9.039, 1.763, 22.759], [10.155, 1.986, 19.05], [1.071, 5.261, 22.958], [5.2, 0.012, 23.253], [3.74, 5.259, 20.616], [7.47, 9.012, 19.328], [7.101, 0.231, 17.014], [4.619, 3.392, 17.187], [3.785, 8.766, 22.77], [4.979, 0.021, 21.095], [10.255, 7.036, 21.057], [7.72, 3.69, 20.495], [2.564, 7.055, 20.258], [6.315, 8.764, 22.957], [5.204, 3.512, 23.25], [1.133, 3.487, 19.577], [10.219, 3.501, 21.164], [6.317, 1.761, 22.964], [6.128, 7.167, 17.281], [10.458, 7.013, 23.239], [3.616, 8.748, 20.688], [9.09, 7.016, 24.709], [6.647, 0.011, 24.775], [7.792, 8.764, 24.342], [9.043, 5.265, 22.756], [6.344, 7.167, 19.341], [1.392, 3.513, 24.777], [9.088, 0.016, 24.719], [3.789, 1.76, 22.77], [9.842, 0.249, 16.792], [1.16, 0.404, 15.762], [10.402, 8.836, 19.002], [7.794, 1.762, 24.346], [10.454, 0.016, 23.244], [3.837, 3.508, 24.726], [5.952, 10.44, 18.775], [8.928, 1.905, 20.647], [6.317, 5.264, 22.956], [6.648, 3.516, 24.772], [1.395, 7.01, 24.772], [4.993, 6.978, 21.115], [9.087, 3.514, 24.712], [6.678, 7.379, 15.443], [3.789, 5.259, 22.77], [6.255, 3.318, 19.093], [1.071, 1.764, 22.961], [6.649, 7.015, 24.77], [10.426, 5.091, 19.22], [0.103, 1.928, 14.589], [1.458, 3.482, 14.665], [0.06, 4.87, 15.149], [5.347, 5.242, 19.212], [2.816, 0.527, 14.512], [7.335, 1.553, 9.87], [7.442, 1.306, 19.439], [3.99, 5.28, 17.125], [9.185, 5.084, 17.161], [0.853, 6.935, 19.266], [3.311, 1.693, 17.507], [7.77, 0.834, 14.187], [1.026, 6.635, 15.547], [5.574, 9.021, 15.144], [8.559, 1.517, 17.591], [2.558, 4.225, 11.823], [5.722, 0.457, 15.469], [0.639, 8.719, 15.601], [7.385, 4.602, 12.842], [0.137, 3.642, 12.519], [8.28, 8.755, 14.78], [4.881, 8.704, 19.125], [4.86, 3.844, 12.974], [8.684, 2.868, 13.047], [5.379, 6.301, 12.096], [7.607, 3.295, 17.611], [2.421, 10.324, 20.554], [9.532, 8.691, 16.899], [1.025, 0.204, 19.121], [2.667, 4.848, 18.739]]}, "structure_after_r2SCAN": {"cell_angstrom": [10.5, 10.5, 30.0], "elements": "O O Si O Si O Si O O O O Si O Si O O Si O O O O O O Si O O O O Si O O O Si Si Si O O Si O O Si O Si O O Si Si O O Si O Si Si O Si Si O O O O O O O O O O O Si O O Si Si O O Hf Hf O O O Hf Hf O O O O Hf Hf O Hf O Hf Hf O O O O O O O Hf Hf O O O O O O O O O Hf Hf O O O Hf Hf O O Hf O Hf O O O O Hf O Hf Hf O Hf Hf O O O O O Hf O Hf O O O O Po O O O Mg O Po Po Mg Mg O Mg O Mg O Po O O O O O O Po O O O Po Mg O", "tags": "000011001110110101010000001100001000010110110011101011110100011001001010111221221112122122212111212211112111122112121222212221112221122212121221111111111111111111111111111111", "positions_angstrom": [[2.664, 7.051, 7.439], [5.564, 3.476, 7.911], [6.219, 0.589, 6.941], [2.446, 10.055, 8.851], [5.902, 5.141, 13.119], [5.525, 8.693, 10.807], [6.163, 3.412, 6.41], [1.375, 8.033, 5.407], [4.52, 10.081, 12.757], [6.736, 6.52, 9.945], [0.198, 7.946, 11.961], [8.824, 4.387, 7.228], [8.552, 6.549, 15.79], [3.909, 3.292, 11.806], [7.292, 1.156, 8.053], [0.606, 5.541, 10.772], [5.41, 6.345, 5.917], [4.073, 6.907, 9.861], [6.736, 7.254, 5.608], [0.203, 9.966, 10.26], [0.376, 8.959, 7.658], [8.032, 5.595, 7.908], [9.531, 3.603, 8.469], [0.558, 3.048, 8.491], [3.46, 4.846, 8.489], [6.916, 9.828, 6.206], [8.3, 6.194, 18.673], [6.106, 0.809, 11.044], [0.179, 8.973, 6.06], [4.008, 6.889, 5.223], [3.392, 2.081, 8.511], [5.607, 4.732, 5.593], [1.084, 4.102, 11.238], [7.649, 8.38, 6.398], [3.836, 6.4, 8.366], [9.908, 4.815, 6.088], [5.872, 1.86, 5.944], [0.366, 9.581, 11.848], [5.21, 6.528, 7.515], [1.345, 7.762, 9.681], [8.278, 9.985, 13.573], [7.77, 8.082, 8.009], [5.445, 7.108, 10.697], [9.264, 7.06, 9.867], [9.162, 8.438, 5.761], [3.307, 0.58, 7.888], [7.958, 6.813, 8.952], [5.116, 1.962, 19.055], [8.575, 2.32, 11.199], [0.934, 4.253, 5.982], [1.824, 10.096, 12.346], [4.21, 3.451, 8.775], [5.832, 9.95, 11.758], [3.314, 1.835, 12.188], [1.087, 9.239, 9.062], [3.132, 0.391, 12.92], [0.987, 2.714, 5.361], [4.626, 3.401, 10.366], [1.383, 4.032, 7.512], [1.86, 5.415, 5.349], [4.829, 0.07, 7.637], [1.082, 3.045, 10.012], [9.7, 10.206, 12.79], [2.594, 0.757, 6.434], [7.766, 3.491, 6.429], [7.122, 9.376, 12.62], [0.278, 0.039, 5.553], [2.464, 6.873, 5.819], [0.314, 6.918, 17.216], [0.528, 1.597, 7.742], [0.202, 7.059, 10.576], [1.073, 1.298, 6.212], [5.833, 5.879, 14.588], [7.916, 7.211, 20.853], [9.132, 5.575, 20.55], [2.765, 8.969, 24.277], [1.294, 8.972, 22.883], [2.706, 5.554, 15.596], [9.265, 8.98, 22.676], [2.767, 1.967, 24.276], [9.243, 8.874, 20.521], [10.05, 0.258, 20.954], [5.183, 3.661, 20.985], [1.619, 0.22, 24.697], [1.922, 2.657, 16.397], [2.766, 5.465, 24.274], [10.683, 3.718, 23.161], [2.647, 3.86, 20.973], [8.02, 5.471, 24.261], [4.064, 7.218, 24.646], [5.429, 7.22, 23.171], [3.829, 1.889, 20.629], [4.063, 0.218, 24.652], [4.727, 0.376, 17.172], [2.094, 0.218, 17.406], [2.474, 2.102, 19.144], [9.266, 1.97, 22.679], [10.311, 2.228, 18.95], [1.298, 5.468, 22.878], [5.427, 0.219, 23.173], [3.95, 5.454, 20.529], [7.67, 9.213, 19.251], [7.21, 0.427, 16.954], [4.763, 3.543, 17.048], [4.011, 8.973, 22.691], [5.209, 0.222, 20.99], [10.468, 7.245, 20.979], [7.944, 3.903, 20.398], [2.768, 7.246, 20.164], [6.541, 8.97, 22.877], [5.43, 3.718, 23.17], [1.341, 3.696, 19.492], [10.443, 3.698, 21.086], [6.543, 1.968, 22.884], [6.305, 7.301, 17.215], [10.684, 7.22, 23.159], [3.819, 8.924, 20.616], [9.316, 7.223, 24.629], [6.873, 0.217, 24.695], [8.018, 8.971, 24.262], [9.269, 5.471, 22.676], [6.551, 7.35, 19.277], [1.619, 3.72, 24.697], [9.314, 0.222, 24.639], [4.015, 1.966, 22.69], [9.922, 0.386, 16.768], [1.243, 0.553, 15.759], [10.563, 8.996, 18.92], [8.021, 1.968, 24.267], [10.681, 0.222, 23.164], [4.063, 3.715, 24.646], [6.109, 10.634, 18.755], [9.133, 2.122, 20.564], [6.543, 5.471, 22.876], [6.874, 3.723, 24.692], [1.622, 7.217, 24.692], [5.201, 7.172, 21.039], [9.314, 3.721, 24.632], [6.799, 7.465, 15.371], [4.015, 5.465, 22.69], [6.444, 3.523, 19.039], [1.297, 1.97, 22.882], [6.875, 7.221, 24.69], [10.634, 5.3, 19.143], [0.176, 2.059, 14.622], [1.532, 3.596, 14.625], [0.184, 5.016, 15.11], [5.541, 5.435, 19.123], [2.897, 0.625, 14.505], [7.37, 1.554, 9.862], [7.619, 1.514, 19.384], [4.152, 5.419, 16.996], [9.364, 5.26, 17.097], [1.042, 7.144, 19.167], [3.442, 1.863, 17.452], [7.782, 0.949, 14.099], [1.16, 6.811, 15.444], [5.65, 9.103, 15.148], [8.687, 1.709, 17.528], [2.594, 4.258, 11.806], [5.784, 0.529, 15.46], [0.727, 8.896, 15.521], [7.396, 4.58, 12.846], [0.185, 3.667, 12.507], [8.364, 8.916, 14.813], [5.088, 8.873, 19.058], [4.867, 3.86, 13.0], [8.727, 2.908, 13.014], [5.383, 6.296, 12.096], [7.771, 3.521, 17.526], [2.64, 10.505, 20.507], [9.648, 8.841, 16.834], [1.174, 0.378, 19.121], [2.872, 5.025, 18.653]]}, "run_times": ["melt and quench of 2 cells with the learned potential PET-MAD, 64 runs (174 atoms): 2,159 to 5,844 s each on 4 vCPUs (AMD EPYC, Intel Xeon).", "r²SCAN relaxation, 128 runs (174 atoms): 508 to 2,954 s each on 16 vCPUs (AMD EPYC, Intel Xeon).", "HSE06 single point, 4 runs (174 atoms): 959 to 1,443 s each on 16 vCPUs (AMD EPYC)."]}